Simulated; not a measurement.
{"formula": "K2HgCdF6", "space_group": "P2_1/c", "property": "spin–orbit splittings at the band edges", "method": {"name": "r²SCAN with spin–orbit coupling", "program": "dft", "known_error": "In our tests on 11 semiconductors with no atom heavier than tellurium, r²SCAN's split-off energies were typically 5% under the measured ones (in Carrier and Wei, arXiv:cond-mat/0403409), while its gaps are usually too narrow, and its spin splittings have had only one test against measurement (Sakano et al., arXiv:1205.3005)."}, "notes": ["The bands, and so the gap, were made self-consistent with spin–orbit coupling, with no atom moved.", "The crystal has an inversion, which with time reversal keeps every level twofold, so no band's spins are split.", "The remaining notes are on the crystal's structure and ground state.", "The gap of a halide in r²SCAN is typically 25 to 35% too narrow, by our tests."], "structure": {"cell": {"a": 6.11, "b": 6.286, "c": 10.62, "beta": 125.1}, "sites": [["K", "4e", 0.2641, 0.0505, 0.7499], ["Hg", "2a", 0, 0, 0], ["Cd", "2d", 0.5, 0, 0.5], ["F", "4e", 0.1626, 0.0334, 0.2543], ["F", "4e", 0.256, 0.7023, 0.0471], ["F", "4e", 0.3507, 0.2121, 0.05]], "relaxed_in": "r²SCAN", "starting_structure": "a calculated one from the Alexandria database"}, "values": {"r²SCAN_gap_without_the_coupling_eV": 2.61, "r²SCAN_gap_with_the_coupling_eV": 2.53, "valence_top_at": "Γ", "conduction_bottom_at": "Γ", "valence_spin_splitting_meV": 0, "valence_spin_splitting_coefficient_α_eV_Å": 0, "conduction_spin_splitting_meV": 0, "conduction_spin_splitting_coefficient_α_eV_Å": 0}, "ground_state": {"method": "r²SCAN", "program": "dft", "energy_above_hull_meV_per_atom": 4, "magnetic_order": "none"}, "notes_on_the_results": {"notes": ["Without the coupling, the valence edge at Γ has three levels within 29 meV. With it, the second pair of levels there lies 19 meV lower than the first, and the third 36 meV lower. The closest fit to one threefold level has a split-off energy of 17 meV. That doesn't count as a value, since unrelated levels can fit so small an energy by chance.", "Without the coupling, the conduction edge isn't a threefold level that lies clear of the other bands, so it gets no split-off energy."]}, "run_times": {"this_property": ["r²SCAN+SOC single point with band energies (20 atoms, 36 k-points, with a search for the band edges over many further k-points): 22 s on 16 vCPUs (Intel Xeon)."]}}